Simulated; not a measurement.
{"formula": "Cr2Rh9Cu", "space_group": "P4/mmm", "property": "relaxed structure and formation energy", "method": {"name": "r²SCAN", "program": "dft", "known_error": "On magnetic metals in our tests, it missed measured formation enthalpies by 0.08 eV per atom and volumes by 2% on average. Its competing phases and elements may have used any of our builds. Put on one zero, their energies agreed within 0.13 meV per atom in nine of ten, but about one magnetic run in fifty ended in another state."}, "notes": ["A learned potential took the relaxation's first steps, and DFT finished it. No distortion of lower symmetry was looked for, except any that an order of spins or orbitals brings, so the crystal may be unstable against one.", "The hull is built from a list of measured and predicted phases of these elements, in the same method. Most of those were relaxed by a learned potential and then loosely by DFT, which in a few left the potential's cell as it was.", "In our tests the cohesive energies of 22 transition metals missed by 0.4 eV per atom on average, and a compound carries its elements' errors in proportion.", "The states at the Fermi level are averaged over about 0.1 eV.", "A label such as Rh1 counts that element's sites, in the structure's order.", "The formation energy is relative to antiferromagnetic bcc Cr, fcc Rh and fcc Cu.", "Our list of phases has no other structure of this formula, so none was compared.", "r²SCAN puts the magnetic metals Cr, Fe and Co too low in energy beside many of their compounds, so one that has been made can seem unstable, most of all where that element is among its competing phases. In our tests, the formation energies of CoSb, Co₂P, Zr₂Co, HfCo₂, FeGe, FeSi and Cr₃Si lay about 0.1 to 0.2 eV per atom above measured ones, but those of Pt's alloys with Cr or Fe (CrPt₃, FePt, FePt₃ and Fe₃Pt) lay about as far below.", "r²SCAN can give a metal moments that are too large, or that the real one lacks, and can choose the wrong order."], "structure": {"cell": {"a": 3.774, "c": 11.331}, "sites": [["Cr", "2g", 0, 0, 0.3297], ["Rh", "1c", 0.5, 0.5, 0], ["Rh", "2e", 0, 0.5, 0.5], ["Rh", "2h", 0.5, 0.5, 0.3346], ["Rh", "4i", 0, 0.5, 0.1679], ["Cu", "1a", 0, 0, 0]], "relaxed_in": "r²SCAN", "before_relaxation": {"source": "a calculated one from the Alexandria database", "space_group": "P4/mmm", "cell": {"a": 3.798, "c": 11.449}, "sites": [["Cr", "2g", 0, 0, 0.3283], ["Rh", "1c", 0.5, 0.5, 0], ["Rh", "2e", 0, 0.5, 0.5], ["Rh", "2h", 0.5, 0.5, 0.3358], ["Rh", "4i", 0, 0.5, 0.1712], ["Cu", "1a", 0, 0, 0]]}}, "values": {"formation_energy_eV_per_atom": -0.084, "energy_above_hull_meV_per_atom": 19, "cohesive_energy_eV_per_atom": 5.07, "band_gap_eV": 0.0, "states_at_fermi_level_per_eV_per_atom": 1.04, "unenhanced_sommerfeld_coefficient_mJ_per_K2_per_mol_of_atoms": 2.45, "density_g_per_cm3": 11.25, "volume_Å3_per_atom": 13.45, "magnetic_order": "antiferromagnetic", "kind_of_order_is_decided_in_this_method": true, "net_moment_μB_per_formula_unit": 0.0, "dimensions_of_bonding": 3, "is_polar": false, "nearest_neighbours_Å": {"Cr–Rh": 2.63, "Rh–Rh": 2.66, "Rh–Cu": 2.67}, "neighbours": {"Cr": "12 Rh (4 at 2.63, 4 at 2.67 and 4 at 2.70 Å) [cuboctahedron]", "Rh1": "4 Cu at 2.67 Å and 8 Rh at 2.68 Å [cuboctahedron]", "Rh2": "8 Rh (4 at 2.66 and 4 at 2.67 Å) and 4 Cr at 2.70 Å [cuboctahedron]", "Rh3": "8 Rh (4 at 2.66 and 4 at 2.67 Å) and 4 Cr at 2.67 Å [cuboctahedron]", "Rh4": "2 Cr at 2.63 Å, 8 Rh (6 at 2.67 and 2 at 2.68 Å) and 2 Cu at 2.68 Å [cuboctahedron]", "Cu": "12 Rh (4 at 2.67 and 8 at 2.68 Å) [cuboctahedron]"}, "shortest_distances_of_other_pairs_Å": {"Cr–Cu": 3.74, "Cr–Cr": 3.77, "Cu–Cu": 3.77}, "lowest_mixture_of_other_formulas": [{"formula": "CrRh3", "space_group": "Pm-3m", "share_of_atoms": 0.667, "formation_energy_eV_per_atom": -0.155, "structure_is_from": "the Materials Project"}, {"formula": "Rh", "share_of_atoms": 0.25}, {"formula": "Cu", "share_of_atoms": 0.083}], "energy_above_that_mixture_meV_per_atom": 19}, "run_times": {"relaxation_and_ground_state": ["The learned potential PET-OMat, first guess at the structure, which DFT may not use (12 atoms): 12 s on 4 vCPUs (AMD EPYC).", "r²SCAN single point, 4 runs (12 atoms): from 19 s (64 k-points, spin-polarised) to 74 s (288 k-points, spin-polarised, light settings) on 4 vCPUs (Intel Xeon), summing to 2.9 min.", "r²SCAN single point, 13 runs (spin-polarised): from 8 s (12 atoms, 486 k-points) to 41 s (24 atoms, 144 k-points, light settings) on 16 vCPUs, summing to 5.0 min.", "r²SCAN relaxation, 3 runs (12 atoms, spin-polarised): from 10 s (256 k-points, 5 steps) to 17 s (588 k-points, 4 steps) on 16 vCPUs (AMD EPYC), summing to 43 s.", "r²SCAN single point (12 atoms, 288 k-points, spin-polarised, light settings): 2.1 min on 4 vCPUs (Intel Xeon).", "r²SCAN single point with band energies (24 atoms, 294 k-points, bands at 72 k-points, spin-polarised): 45 s on 16 vCPUs (AMD EPYC).", "Together these used 2.1 vCPU-hours."]}}